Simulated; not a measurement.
{"formula": "Ti7Zn2In3", "space_group": "Fmmm", "property": "orbital make-up of the electronic states", "method": {"name": "r²SCAN, with Löwdin's projections of the states", "program": "our DFT code", "known_error": "In our tests on 61 crystals, our DFT code and VASP agreed within 0.05 eV on a centre and 1 point on a share nine times in ten, but another choice of orbitals often changes a share by 10 to 60% of itself, and typically moves a centre by 0.1 eV, or by 0.3 for an early metal's d and 0.7 for a metal's p."}, "notes": ["Our DFT code projects the states on free atoms' orbitals, made orthogonal by Löwdin's method, and our own script averages over energy, so counts and shares are approximate.", "A shell's centre is the mean energy of the middle 80% of its filled states, over all its element's atoms, and its marks are the means around their 10% and 90% points. Its count includes its share of the bonds, so a formally empty shell has one too.", "In our tests against measurement (in arXiv:1505.05245 and arXiv:2007.11150), r²SCAN put the d states of Zn and Cd 1.6 to 3.2 eV too high.", "Energies are from the Fermi level, and states are counted down to −17 eV. A shell may have gaps between its marks, so its centre is a mean and needn't be a level. Weight in a distant band can pull a mark far out, and the centre too.", "Densities of states are of both spins, and are converged to about 5%, except beside narrow peaks and in dips. Those at the Fermi level are averaged over about 0.1 eV, so beside a steep edge they take in its tail.", "The rest of the states lies in shells that aren't named, such as most elements' outer s, or in no orbital, as between the atoms. Most metals' empty p shells aren't projected on, so their neighbours' counts and shares take in part of that weight.", "These states are calculated without spin–orbit coupling, which would split In 5p.", "The remaining notes are on the crystal's structure and ground state.", "r²SCAN can give a metal moments that are too large, or that the real one lacks, and can choose the wrong order."], "caution": "The crystal's structure or ground state is in some doubt; see the notes after the results.", "structure": {"cell": {"a": 5.766, "b": 8.606, "c": 17.233}, "sites": [["Ti", "4a", 0, 0, 0], ["Ti", "8f", 0.25, 0.25, 0.25], ["Ti", "16j", 0.25, 0.25, 0.0837], ["Zn", "8i", 0, 0, 0.1616], ["In", "4b", 0, 0, 0.5], ["In", "8i", 0, 0, 0.3268]], "relaxed_in": "r²SCAN", "starting_structure": "a calculated one from the Alexandria database"}, "values": {"filled_shells": {"Ti 3d": {"electrons_per_atom": 3.0, "centre_eV": -1.39, "lower_mark_eV": -3.5, "upper_mark_eV": -0.3}, "Zn 3d": {"electrons_per_atom": 9.9, "centre_eV": -7.24, "lower_mark_eV": -7.4, "upper_mark_eV": -7.1}, "In 5s": {"electrons_per_atom": 1.2, "centre_eV": -6.34, "lower_mark_eV": -8.4, "upper_mark_eV": -3.1}, "In 5p": {"electrons_per_atom": 2.8, "centre_eV": -2.94, "lower_mark_eV": -6.4, "upper_mark_eV": -1.0}}, "states_at_the_fermi_level_per_eV_per_atom": 0.54, "mean_states_per_eV_per_atom_in_ranges_from_the_fermi_level": {"−1.5 to 0 eV": 0.9, "−0.3 to 0 eV": 0.64, "0 to 0.3 eV": 0.55, "0 to 1.5 eV": 0.91}, "shares_at_the_fermi_level_percent": {"Ti 3d": 80, "In 5p": 8, "the rest": 11}, "states_at_the_fermi_level_per_eV_per_atom_of_its_element": {"Ti 3d": 0.75, "Zn 3d": 0.013, "In 5s": 0.01, "In 5p": 0.18}}, "ground_state": {"method": "r²SCAN", "program": "our DFT code", "energy_above_hull_meV_per_atom": 54, "magnetic_order": "antiferromagnetic"}, "notes_on_the_results": {"notes": ["Within 1.5 eV of the Fermi level the density of states, per eV and atom and averaged over about 0.1 eV, is highest (1.25) at −1.15 eV. It stays above half of that from −2.33 to −0.08 eV, which reaches beyond those 1.5 eV. Within 1.5 eV of the Fermi level it is lowest (0.49) at +0.10 eV.", "The remaining notes are on the crystal's structure and ground state.", "In its magnetic order, a distortion strains the crystal by up to 0.2% and shifts atoms by up to 0.02 Å, which is averaged out in the structure that is given."]}, "run_times": {"this_property": ["Our DFT code, r²SCAN single point with density of states (24 atoms, 120 k-points, 864-point k-mesh for the density of states, spin-polarised): 7.6 min on 16 vCPUs (AMD EPYC)."]}}